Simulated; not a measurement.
{"formula": "BiSbO4", "space_group": "C2/c", "property": "relaxed structure and ground state", "method": {"name": "PBE0", "program": "dft", "in_general": "The crystal is relaxed with density functional theory in a plane-wave PAW code, using PBE0, a hybrid functional with a quarter of exact exchange, with spin. DFT starts from a learned potential's guess (PET-MAD or PET-OMat) where that lies near the starting structure, and from the starting structure too where the guess goes far. A few collinear magnetic orders are tried wherever a moment survives, and the relaxation keeps the starting symmetry unless such an order lowers it. All this is at 0 K, for perfectly ordered crystals, without zero-point energy, spin–orbit coupling, a Hubbard U or long-range dispersion forces. Here r²SCAN relaxes each crystal first and searches its magnetic orders. PBE0 then relaxes it again on a coarser k-mesh, and its energy is corrected to the usual mesh by the change that r²SCAN shows between the two. In HSE06, where we tested it, that leaves an error of about 2 meV per atom in an insulator, and up to 20 in a metal. Where both functionals give a crystal no moments and a gap of over 0.15 eV, and r²SCAN shows that the coarser mesh displaces its structure, that is corrected in the same way.", "caveats": ["Spin–orbit coupling, which is left out, may narrow this gap. In our tests on 266 insulators with bismuth, pooled over methods from PBE and r²SCAN to hybrids and G₀W₀, it took 0.45 eV off the gap in the median, and up to 1.7."]}, "values": {"volume_Å3_per_atom": 13.22, "density_g_per_cm3": 8.26, "formation_energy_eV_per_atom": -1.356, "band_gap_eV": 5.02, "least_direct_gap_eV": 5.14, "magnetic_order": "none"}, "structure": {"cell": {"a": 12.043, "b": 4.899, "c": 5.537, "beta": 103.81}, "sites": [["Bi", "4e", 0, 0.2332, 0.25], ["Sb", "4c", 0.25, 0.25, 0], ["O", "8f", 0.0968, 0.0897, 0.9607], ["O", "8f", 0.1889, 0.4748, 0.698]], "relaxed_in": "PBE0", "starting_structure": "a measured one from the Crystallography Open Database", "before_relaxation": {"space_group": "C2/c", "cell": {"a": 12.029, "b": 4.878, "c": 5.452, "beta": 105.29}, "sites": [["Bi", "4e", 0, 0.2375, 0.25], ["Sb", "4c", 0.25, 0.25, 0], ["O", "8f", 0.095, 0.091, 0.966], ["O", "8f", 0.188, 0.458, 0.678]]}}, "measured": ["Measured at 293 K: a = 12.029 Å, b = 4.878 Å, c = 5.452 Å and β = 105.29° (Acta Chemica Scandinavica, 1995; COD 1558107). The relaxed volume is 2.8% larger. In the measured cell, the relaxed fractional coordinates put every atom within 0.14 Å of its measured place."], "notes_on_the_results": {"notes": ["Relaxed BiSbO₄: space group C2/c, 12 atoms in the primitive cell, 13.22 Å³ per atom, 8.26 g/cm³", "Neighbours: Bi has 6 O (2 at 2.14, 2 at 2.31 and 2 at 2.76 Å) [2 more O at 3.17 Å]. Sb has 6 O (2 at 1.97 and 4 at 1.99 Å) [SbO₆ octahedron, angles 83 to 97°]. O1 has 1 Sb at 1.97 Å and 2 Bi at 2.14 and 2.31 Å. O2 has 2 Sb at 1.99 Å (137° apart) and 1 Bi at 2.76 Å. The shortest Bi–Bi distance is 3.59 Å, Bi–Sb 3.60 Å and Sb–Sb 3.70 Å.", "Formation energy: −1.356 eV per atom, from rhombohedral Bi (space group R-3m), rhombohedral Sb (space group R-3m) and O₂ molecules.", "Magnetism: no moments.", "r²SCAN had relaxed the crystal to 13.14 Å³ per atom.", "Band gap (PBE0): 5.02 eV, indirect, from Γ to a point near k = (0.7, 0, 0.02). The least direct gap is 5.14 eV, at a point near k = (0.6, 0, 0.03). Spin–orbit coupling, which is left out, may narrow this gap. In our tests on 266 insulators with bismuth, pooled over methods from PBE and r²SCAN to hybrids and G₀W₀, it took 0.45 eV off the gap in the median, and up to 1.7. On this structure r²SCAN's gap is 3.35 eV, and its least direct gap is 3.38 eV. Here k is in the reciprocal axes of the conventional cell."]}, "run_times": {"this_calculation": ["r²SCAN single point, 4 runs (12 atoms): from 7 s (30 k-points) to 23 s (240 k-points) on 4 vCPUs (Intel Xeon), summing to 67 s.", "r²SCAN relaxation (12 atoms, 60 k-points, 6 steps): 23 s on 4 vCPUs (Intel Xeon).", "PBE0 relaxation (12 atoms, 30 k-points, 6 steps): 21 s on 16 vCPUs (AMD EPYC).", "r²SCAN single point with band energies (12 atoms, 60 k-points, bands at 134 k-points): 8 s on 16 vCPUs (Intel Xeon).", "r²SCAN single point with band energies (12 atoms, 60 k-points, bands at 23 k-points): 12 s on 4 vCPUs (Intel Xeon).", "PBE0 single point with band energies (12 atoms, 36 k-points, bands at 2 k-points): 14 s on 16 vCPUs (AMD EPYC).", "Together these used 18 vCPU-minutes."]}}